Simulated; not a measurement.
{"formula": "Ba8RhPd2Pt", "space_group": "Cmmm", "property": "optical response and colour of a metal", "method": {"name": "r²SCAN", "program": "dft", "known_error": "In our tests on 21 metals, its reflectance near 633 nm missed the measured one by 4 percentage points in the median, but by 19 to 28 in copper, TiN and AuAl₂, and in an earlier test by 38 in VN."}, "notes": ["The spectrum is that of independent particles, without local fields or spin–orbit coupling. The free electrons' damping isn't calculated, but taken as 0.1 eV. The transitions between bands are smeared by 0.1 eV, and their lifetimes, which would smooth peaks and dips, are left out.", "A reflectance is a flat surface's at normal incidence, and the colour is that of its mirror reflection in daylight. They and ε are means over polarisations. The film is free-standing and has that mean ε, and the sunlight is AM1.5G. The sphere is far smaller than the wavelength, and a value for a range is a mean over photon energy.", "The lowest plasmon is taken as the first energy at which ε₁ rises through zero with an ε₂ under 2, or under 5 if that zero is sharp. The strongest peak of energy loss can lie far higher."], "structure": {"cell": {"a": 10.562, "b": 10.66, "c": 9.287}, "sites": [["Ba", "4g", 0.2919, 0, 0], ["Ba", "4h", 0.298, 0, 0.5], ["Ba", "8n", 0, 0.1957, 0.2453], ["Rh", "2a", 0, 0, 0], ["Pd", "4l", 0, 0.5, 0.2486], ["Pt", "2d", 0, 0, 0.5]], "relaxed_in": "r²SCAN", "starting_structure": "a calculated one from the Alexandria database"}, "values": {"unscreened_plasma_energy_of_free_electrons_eV": 1.8, "least_unscreened_plasma_energy_over_polarisations_eV": 1.7, "polarisation_of_plasmon_and_onset": "along a", "lowest_plasmon_eV": 5.78, "interband_onset_eV": null, "reflectance_percent": {"450 nm": 35, "550 nm": 37, "633 nm": 48, "650 nm": 50}, "permittivity_at_633_nm": {"ε1": -3.1, "ε2": 8.6}, "interband_ε2": {"0.5 eV": 23, "0.75 eV": 24, "1 eV": 21, "1.25 eV": 20, "1.5 eV": 18, "2 eV": 8.0, "3 eV": 6.8, "5 eV": 2.7}, "plasmonic_quality_−ε1/ε2_at_633_nm": 0.37, "colour_CIELAB": {"L*": 69, "a*": 7, "b*": 5, "C*": 9}, "sunlight_absorbed_by_an_opaque_piece_percent": 53, "daylight_through_a_10_nm_film_percent": 50, "width_of_hyperbolic_range_eV": 0.0, "absorption_of_a_small_sphere_in_water_um2_per_um3": {"400 to 700 nm": 29, "700 to 1350 nm": 7.6}, "mean_interband_ε2_from_800_to_2500_nm": 21}, "ground_state": {"method": "r²SCAN", "program": "dft", "energy_above_hull_meV_per_atom": 8, "magnetic_order": "none"}, "notes_on_the_results": {"notes": ["The free electrons' plasma energy is 1.80 eV (1.9 along a, 1.8 along b and 1.7 along c). The plasmon is given for light polarised along a, where the crystal conducts best. That polarisation's ε₁ first rises through zero at 0.39 eV, but with an ε₂ of 26 that is too damped to count as a plasmon. The lowest zero that is sharp, or has little loss, is the plasmon at 5.78 eV. By axis, the lowest plasmons are: 5.78 eV (a zero at 0.39 eV is too damped) along a, 5.69 eV (a zero at 0.33 eV is too damped) along b and none under 8 eV (a zero at 0.28 eV is too damped) along c.", "For light polarised along a, the ε₂ of the transitions between bands is already over 1 at 0.3 eV, the lowest energy that is looked at, so no onset is given. A clear window, in which it stays under 1 just above the plasmon, is looked for only where the plasmon lies under 5 eV.", "At 633 nm, by axis, ε is −3.0 + 9.3i along a, −5.5 + 9.5i along b and −0.89 + 7.0i along c. Depending on the polarisation, it reflects 49% along a, 57% along b and 39% along c, a contrast of 18 points.", "Between 0.5 and 5 eV, a small sphere of it in water absorbs with its most prominent peak at 4.80 eV, where its cross-section for each volume is 119 μm² per μm³ and ε is −1.9 + 2.7i for the polarisation that absorbs most. The sphere's plasmon needs ε₁ near −3.5 and a small ε₂.", "From 2.08 eV to 3.60 eV, ε₁ is negative for one polarisation and positive for another, and that is the widest of several such stretches. But to count as hyperbolic it has to be larger in size than ε₂ in both, and no such range is 0.05 eV wide. Within that stretch it comes nearest at 2.93 eV, where ε is 1.4 + 7.4i along a, −1.1 + 6.0i along b and 0.76 + 7.3i along c.", "The remaining notes are on the crystal's structure and ground state.", "The crystal's relaxation began in space group P2/m with 12 atoms in the primitive cell, and ended within 0.03 Å of the higher symmetry of space group Cmmm."]}, "run_times": {"this_property": ["r²SCAN single point with independent-particle optics (12 atoms, 108 k-points, 271 bands, k·p interpolation between the k-points): 98 s on 16 vCPUs (AMD EPYC)."]}}